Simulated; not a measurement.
{"step": "Ti(N(CH3)2)2Cl2* → Ti(N(CH3)2)Cl2* + N(CH3)2*", "covered_by": "H*, 24 in the cell, or 17.1 a nm²", "face": "Al₃Ti(110)", "about": "Part of a network of reactions for the thermal atomic layer deposition of Al3Ti on itself. The slab was cut from the crystal at rev-vdW-DF2's lattice (a = 3.833, c = 8.610 Å), and is 8.1 Å thick, with its lowest 57% of atoms held and Al outermost. In rev-vdW-DF2 it had the lowest surface energy of 23 endings of 9 low-index faces that aren't polar, each in its smallest cell, at chemical potentials midway between those of the film's equilibria with its two neighbouring solids. In rev-vdW-DF2's tests of this slab with Cl, CO and an adatom, a finer k-mesh than the energies' moved an energy of adsorption by up to 0.03 eV (1.9%), a wider cell (where the site was the same) by 0.007 eV (0.5%), and more held layers by 0.07 eV (4.5%), where the percentages are of those energies' mean size.", "method": "Plane-wave PAW DFT in our DFT code. rev-vdW-DF2 made the structures and vibrations, from starts that learned potentials proposed, and r²SCAN+rVV10, optB88-vdW and RPBE are single points on those structures. optB88-vdW is close kin to rev-vdW-DF2, so their agreement shows little. RPBE has no dispersion, so it binds large fragments too weakly, to the slab and to each other. A star marks what is adsorbed. Energies are electronic, with no zero-point energy unless they say so. PET-MAD ran with D3 dispersion. The slab is Al66Ti18, with its lowest 48 atoms held, in a cell of 1.40 nm² by 27.5 Å, with a dipole correction. Its k-mesh is 2×2 shifted for structures and 3×3 shifted for energies, which are extrapolated from a Gaussian smearing of 0.2 eV. Each energy had a search for lower electronic states. rev-vdW-DF2's also tested for a magnet, and the other methods have spin only where it found one. In a bond or a structure the slab's atoms are marked (s) and the layer's (l), and z is from the slab's highest atom under the layer alone. Atoms count as bonded within 1.22 times the sum of their covalent radii plus 0.1 Å, and hollows of different stacking aren't told apart. Wavenumbers are with the slab held still, so by the reduced mass the stretch of a bond to one of its atoms is too low, by up to about half where that atom is much the lighter. The layer is held still too, so the stretch of a heavy atom's bond to one of its light atoms can be several times too low. The layer's copies are spectators, and whatever the equation names is added to them. Every structure has that same count, which stay whole on the slab but are arranged anew, and its energy is taken against the layer alone, as its own search arranged it, which needn't be the lowest way. What is added can squeeze the spectators into the rest of a small cell, which can cost more than on a wide face at this coverage. Only a metal atom that is added, bare or in a complex, may bond to spectators, and not if one of its ligands is their like. Any other bond to one counts as another species, and so as another step. Whether such a layer would form, or last at a process's temperature, isn't tested here. Each reactant and product is at its lowest found, in a cell of its own with the whole layer. But Ti(N(CH3)2)2Cl2* was sought by landing the free molecule, so a lower form may lie behind a barrier. A path may pass through such a form, and the values still count from the given one.", "the_layer_alone_in_rev-vdW-DF2": {"copies_by_their_bonds": {"H to 2 Al": 11, "H to 1 Al and 1 Ti": 8, "H to 2 Al and 1 Ti": 5}}, "search": "The learned potential PET-MAD began 18 scans and 40 guesses with the bonds half made, tried tops in 64 further arrangements of the spectators, and refined the lowest. DFT tried 3 of its lowest paths, and a lower one may exist. Moves between sites, of the spectators too, are taken to be faster than the step.", "known_errors": ["Against 15 barriers of small molecules on Ru, Rh, Ir and NiAl, derived from measurements (three are those of functionals that match molecular beams, one of them RPBE), the mean absolute error was 0.41 eV (46% of the mean size) in rev-vdW-DF2, 0.50 (55%) in r²SCAN+rVV10, 0.35 (39%) in optB88-vdW and 0.16 (18%) in RPBE. On average rev-vdW-DF2 put the 7 from the gas 0.56 eV (77%) too low, the 5 splittings on the surface 0.29 eV (31%) too low and the 3 recombinations 0.28 eV (22%) too high. In rev-vdW-DF2, 29 differences between them of over 0.2 eV (0.87 on average) were 58% off, and 86% had the right sign. So rev-vdW-DF2 missed our pass mark (0.2 eV and 25%, with differences under 50% off and 85% right in sign). RPBE met it. Trends between faces are barely tested. No measured case had a halogen, a precursor or a large ligand, or was on Mo or a silicide.", "In all 26 whole reactions that were checked against tabulated enthalpies (of metal halides, carbonyls and RuO₄), all four methods put the way from the gaseous precursor to the film too far uphill, by a mean 1.6 to 1.9 eV a molecule (47% to 57% of the mean size). Their spread doesn't show this error, and how it's shared among the steps is unknown.", "That check is of clean faces. Among spectators only two values were checked, water's binding among O on Ru and CO's barrier to burning among O on Rh (with 0.44 of a layer, against the measured 0.5), and the mean absolute error was 0.18 eV (20% of the mean size) in rev-vdW-DF2, 0.33 (37%) in r²SCAN+rVV10, 0.18 (21%) in optB88-vdW and 0.27 (30%) in RPBE. These are too few for a pass.", "A lower arrangement may exist. A fragment that is no step's reactant has seldom had such a start.", "Of 161 random states and tops on covered faces, a search twice as long from another seed found one lower by over 0.1 eV for 29 (18%), by 1.12 eV at most, and only a higher one for 25. It found one for 1 of the 2 that had none.", "In 14 random cases with no spin in the narrower cells, VASP's r²SCAN+rVV10 gave the saddles' heights over their two ends within 0.008 eV of this program's on average (1.0% of their mean size), and 0.04 eV at worst."], "outcome": "The top is a saddle that was converged on DFT's forces, with a negative curvature along its mode. DFT relaxations from its two sides gave the structures before and after it. Those could stop at 0.05 eV/Å, so either may be a shelf and no true minimum.", "top_above_the_reactants_eV": {"covered": {"rev-vdW-DF2": 0.58, "r²SCAN+rVV10": 0.68, "optB88-vdW": 0.54, "RPBE": 0.51, "range": "0.17 eV, 29% of their mean size (0.14 eV without RPBE)"}, "clean": {"rev-vdW-DF2": 0.66, "r²SCAN+rVV10": 0.7, "optB88-vdW": 0.66, "RPBE": 0.53}}, "top_above_the_free_molecule_eV": {"covered": {"rev-vdW-DF2": -0.75, "r²SCAN+rVV10": -0.86, "optB88-vdW": -0.99, "RPBE": 1.02, "range": "2.01 eV, 222% of their mean size (0.24 eV without RPBE)", "signs": "differ, but only by RPBE's"}, "clean": {"rev-vdW-DF2": -1.52, "r²SCAN+rVV10": -1.6, "optB88-vdW": -1.58, "RPBE": 0.36}}, "rise_of_the_top_from_the_clean_face_eV": {"rev-vdW-DF2": 0.76, "r²SCAN+rVV10": 0.74, "optB88-vdW": 0.59, "RPBE": 0.66, "range": "0.17 eV, 25% of their mean size (0.17 eV without RPBE)", "signs": "agree"}, "entrance": "PET-MAD pressed the molecule through the layer onto the slab and lifted it off in several ways, and DFT relaxed only the highest point of the lowest one or two, with the height of its centre held and springs that keep its bonds from stretching far, which can raise it. A point whose layer then moved by over 0.8 Å is passed over, so the easiest way in may be lower. It lay 3.3 Å from the slab, and at -0.45 eV against the free molecule in rev-vdW-DF2. So no clear barrier over the gas was seen, but the potential may hide one further in. The layer moved by up to 0.3 Å in that relaxation, so a point further in may lie higher.", "rates": {"about": "By transition-state theory, at kT/h over the highest in free energy of the top and the two sides, with no tunnelling, diffusion or count of equivalent paths. Where two fragments meet, a constant is per site, and is to be multiplied by both coverages. The adsorbate's atoms vibrate harmonically on a rigid slab, with imaginary modes and those under 50 cm⁻¹ raised to that, which understates the entropy of what is loosely bound. They leave out the layer's own vibrations and the entropy of its arrangements. The products apart have no energy here, so no rise to them is counted.", "°C": [200, 300, 400], "forward": {"rev-vdW-DF2_zero_point_change_to_the_top_eV": -0.04, "rev-vdW-DF2_prefactor_over_the_top_at_300_°C_per_s": "1.6e+13", "log10_rate_constant_per_s": {"rev-vdW-DF2": [7.5, 8.5, 9.2], "r²SCAN+rVV10": [6.4, 7.6, 8.5], "optB88-vdW": [7.9, 8.8, 9.5], "RPBE": [8.2, 9.1, 9.8], "range": [1.8, 1.5, 1.3], "range_without_RPBE": [1.5, 1.2, 1.0]}}, "from_the_gas": {"about": "Of an ideal gas that is trapped at every collision, and then either leaves or takes this step, on 15 sites a nm². It assumes a free way to where the path begins, which may be a ready hole in the layer, so the real chance may be orders of magnitude lower.", "collisions_per_site_and_s_at_10_Pa": [5600.0, 5100.0, 4700.0], "log10_chance_per_collision_if_the_way_in_is_free": {"rev-vdW-DF2": [-0.1, -0.5, -1.2], "r²SCAN+rVV10": [0.0, -0.1, -0.6], "optB88-vdW": [0.0, 0.0, -0.1], "RPBE": [-18.0, -15.9, -14.5], "range": [18.0, 15.9, 14.4], "range_without_RPBE": [0.1, 0.5, 1.1]}}}, "in_rev-vdW-DF2": {"apart": {"Ti(N(CH3)2)2Cl2*": "Ti to 2 Al; N to 1 Al; Cl to 1 Al"}, "along_the_path": {"before": {"eV_against_the_top_on_the_structures_mesh": -0.59, "parting_Ti1–N6_Å": 2.16, "bonded": "Ti to 1 Al; N to 1 Al; Cl to 1 Al; Ti to a spectator's H"}, "top": {"eV_against_the_top_on_the_structures_mesh": 0.0, "parting_Ti1–N6_Å": 3.4, "bonded": "Ti to 1 Al; N to 1 Al; Cl to 1 Al; Ti to a spectator's H"}, "after": {"eV_against_the_top_on_the_structures_mesh": -0.86, "parting_Ti1–N6_Å": 5.24, "bonded": "Ti to 2 Al; N to 2 Al; Ti to a spectator's H"}}, "at_the_top": {"bonds_to_the_slab_Å": {"Ti1–Al(s)": [2.77], "N6–Al(s)": [1.87], "Cl21–Al(s)": [2.41]}, "own_bonds_Å": {"C2–N6": 1.45, "N6–C7": 1.46, "Ti1–N15": 1.87, "C11–N15": 1.45, "N15–C16": 1.45, "Ti1–Cl20": 2.24, "Ti1–Cl21": 2.37}, "bader_charge_e": -0.7, "bader_charges_e": {"Ti1": 1.7, "C2": 0.33, "N6": -1.35, "C7": 0.33, "C11": 0.33, "N15": -1.08, "C16": 0.34, "Cl20": -0.61, "Cl21": -0.74}, "work_function_eV": {"the_layer_alone": 4.11, "with_it": 3.81}, "moment_of_the_cell_μB": 0.49, "wavenumbers_cm-1": "42i 47 51 63 78 83 87 95 102 112 148 149 167 189 205 221 226 232 247 263 279 313 314 352 422 493 582 935 938 1037 1039 1046 1065 1099 1107 1140 1141 1223 1239 1382 1385 1403 1407 1411 1412 1420 1431 1433 1438 1453 1456 2837 2857 2877 2885 2906 2911 2923 2929 2975 2979 3003 3020", "to_the_nearest_spectators_Å": ["Ti1–H(l) 1.79", "H8–H(l) 2.22", "H12–H(l) 2.28"], "structure_Å": "Ti1 0.00 0.00 2.45; C2 3.42 1.68 2.54; H3 4.48 2.00 2.65; H4 3.00 1.57 3.56; H5 2.87 2.49 2.04; N6 3.31 0.44 1.80; C7 3.89 -0.67 2.55; H8 3.78 -1.62 1.99; H9 4.96 -0.51 2.75; H10 3.38 -0.80 3.52; C11 -0.41 2.63 3.52; H12 -0.80 2.70 2.49; H13 0.39 3.40 3.62; H14 -1.23 2.88 4.22; N15 0.12 1.31 3.78; C16 0.60 1.11 5.14; H17 0.98 0.09 5.27; H18 -0.21 1.29 5.87; H19 1.41 1.82 5.37; Cl20 0.71 -2.04 3.06; Cl21 -2.36 -0.07 2.28; Al(s) 0.28 0.62 -0.24; Al(s) 3.06 0.43 -0.05; Al(s) -2.32 0.38 -0.09; H(l) 0.89 1.06 1.30; H(l) 4.29 -3.54 1.01; H(l) -0.48 2.93 0.25"}}, "notes": ["In RPBE the reactant lies above the free molecule at this structure, so barriers and rates from that state mean little there."], "run_times": ["a search for a fragment's layers with the learned potential PET-MAD (117 atoms): 3,284 s on 16 vCPUs (AMD EPYC).", "anneals by molecular dynamics, and relaxations with a learned potential, and not DFT (108 atoms): 107 s on one shared H100.", "relaxations with a learned potential, and not DFT (108 atoms): 2 s on one shared H100.", "rev-vdW-DF2 relaxation of a slab in our DFT code, 5 runs (108 atoms): 62 to 83 s each on 16 vCPUs (AMD EPYC).", "rev-vdW-DF2 single point on a slab in our DFT code, with a search for lower electronic states, 3 runs (108 atoms): 59 to 300 s each on 16 vCPUs (AMD EPYC, Intel Xeon).", "a search for a fragment's poses with the learned potential PET-MAD (105 atoms): 1,803 s on 16 vCPUs (Intel Xeon).", "a search for a step's saddles with the learned potential PET-MAD, 2 runs (105 to 129 atoms): 1,832 to 2,861 s each on 16 vCPUs (AMD EPYC, Intel Xeon).", "a search for a fragment's poses among spectators with the learned potential PET-MAD (129 atoms): 1,582 s on 16 vCPUs (Intel Xeon).", "rev-vdW-DF2 search for a saddle and its ends in our DFT code, with the learned potential PET-MAD choosing the steps (129 atoms): 3,668 s on 16 vCPUs (Intel Xeon).", "r²SCAN+rVV10 single point on a slab in our DFT code, with a search for lower electronic states (108 atoms): 124 s on 16 vCPUs (AMD EPYC).", "optB88-vdW single point on a slab in our DFT code, with a search for lower electronic states (108 atoms): 44 s on 16 vCPUs (AMD EPYC).", "RPBE single point on a slab in our DFT code, with a search for lower electronic states (108 atoms): 29 s on 16 vCPUs (AMD EPYC).", "rev-vdW-DF2 single point on a slab in our DFT code, with a search for lower electronic states (129 atoms): 217 s on 32 vCPUs (Intel Xeon).", "r²SCAN+rVV10 single point on a slab in our DFT code, with a search for lower electronic states (129 atoms): 949 s on 32 vCPUs (Intel Xeon).", "optB88-vdW single point on a slab in our DFT code, with a search for lower electronic states (129 atoms): 209 s on 32 vCPUs (Intel Xeon).", "RPBE single point on a slab in our DFT code, with a search for lower electronic states (129 atoms): 149 s on 32 vCPUs (AMD EPYC).", "rev-vdW-DF2 force constants of an adsorbate by finite differences in our DFT code, 4 runs (129 atoms): 993 to 1,989 s each on 16 vCPUs (Intel Xeon)."]}